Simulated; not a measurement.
{"formula": "Yb", "space_group": "Fm-3m", "property": "relaxed structure and ground state", "method": {"name": "optB86b-vdW", "program": "VASP 6.6.1", "in_general": "The crystal is relaxed with density functional theory in VASP, a plane-wave PAW code, using optB86b-vdW, a nonlocal van der Waals functional, with spin. DFT starts from a learned potential's guess (PET-MAD or PET-OMat) where that lies near the starting structure, and from the starting structure too where the guess goes far. A few collinear magnetic orders are tried wherever a moment survives, and the relaxation keeps the starting symmetry unless such an order lowers it. All this is at 0 K, for perfectly ordered crystals, without zero-point energy, spin–orbit coupling or a Hubbard U. VASP gives the energies, forces and stresses, and our own optimiser moves the atoms and the cell, with the stress corrected for the finite cutoff."}, "notes": ["Yb's 4f electrons are in the valence. Functionals often place such levels poorly, and we haven't tested optB86b-vdW on them."], "values": {"volume_Å3_per_atom": 33.13, "density_g_per_cm3": 8.67, "formation_energy_eV_per_atom": 0.0, "band_gap_eV": 0.0, "magnetic_order": "none"}, "structure": {"cell": {"a": 5.098}, "sites": [["Yb", "4a", 0, 0, 0]], "relaxed_in": "optB86b-vdW", "starting_structure": "a measured one from the Crystallography Open Database", "before_relaxation": {"space_group": "Fm-3m", "cell": {"a": 5.486}, "sites": [["Yb", "4a", 0, 0, 0]]}}, "measured": ["Measured at an unlisted temperature: a = 5.486 Å (Spedding et al., Acta Crystallographica, 1956; COD 9010997). The relaxed volume is 19.8% smaller."], "notes_on_the_results": {"notes": ["Relaxed Yb: space group Fm-3m, 1 atom in the primitive cell, 33.13 Å³ per atom, 8.67 g/cm³", "Neighbours: Yb has 12 Yb at 3.60 Å [cuboctahedron].", "Formation energy: 0.000 eV per atom, from fcc Yb (space group Fm-3m).", "Magnetism: no moments. No lower state came from starting with parallel spins.", "Band gap (optB86b-vdW): none, or under 0.05 eV, as the valence and conduction bands touch or nearly do. The density of states at the Fermi level, averaged over about 0.1 eV, is 0.86 per eV per atom."]}, "run_times": {"this_calculation": ["VASP, optB86b-vdW single point, 3 runs (1 atom, light settings): from 13 s (5×5×5 k-mesh, spin-polarised) to 32 s (11×11×11 k-mesh, spin-polarised) on 16 vCPUs, summing to 62 s.", "The learned potential PET-OMat, finite-difference Hessian to precondition DFT's relaxation, 3 runs (1 atom): 4 to 5 s each on 4 vCPUs (AMD EPYC), summing to 14 s.", "VASP, optB86b-vdW relaxation, 3 runs (1 atom): from 67 s (15×15×15 k-mesh, 3 steps) to 2.2 min (11×11×11 k-mesh, 11 steps) on 16 vCPUs, summing to 5.3 min.", "VASP, optB86b-vdW single point with band energies (1 atom, 11×11×11 k-mesh, bands at 134 k-points): 34 s on 16 vCPUs (Intel Xeon).", "Together these used 1.8 vCPU-hours."]}}